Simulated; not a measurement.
{"formula": "K3Y3MnS8", "space_group": "R-3m", "property": "band gap", "method": {"name": "HSE06, without phonons or spin–orbit coupling", "program": "dft", "known_error": "In our tests on 44 magnetic insulators of 3d metals, HSE06 missed the measured gap, mostly an edge of absorption, by 0.7 eV on average, and was usually too wide."}, "notes": ["Whether the gap is direct is judged in the zone of the magnetic cell, which is twice as large as the crystal's primitive cell and folds its bands.", "The remaining notes are on the crystal's structure and ground state.", "r²SCAN+rVV10 can choose the wrong magnetic order, or give one to a crystal that really has none."], "structure": {"cell": {"a": 7.789, "c": 22.153}, "sites": [["K", "9d", 0.5, 0, 0.5], ["Y", "9e", 0.5, 0, 0], ["Mn", "3a", 0, 0, 0], ["S", "6c", 0, 0, 0.2649], ["S", "18h", 0.1497, 0.8503, 0.0624]], "relaxed_in": "r²SCAN+rVV10", "starting_structure": "a calculated one from the Alexandria database"}, "values": {"band_gap_eV": 1.27, "gap_type": "indirect", "least_direct_gap_eV": 1.36}, "ground_state": {"method": "r²SCAN+rVV10", "program": "dft", "energy_above_hull_meV_per_atom": 82, "band_gap_eV": 0.86, "magnetic_order": "antiferromagnetic"}, "run_times": {"this_property": ["HSE06 single point with band energies, 2 runs (30 atoms, 12 k-points, bands at 7 k-points, spin-polarised): 2.3 to 3.2 min each on 32 vCPUs (Intel Xeon).", "PBEsol+U single point, 6 runs (30 atoms, 4 k-points, spin-polarised): 20 to 29 s each on 4 vCPUs (Intel Xeon), summing to 2.5 min.", "PBEsol+U search for the lowest filling of the orbitals (30 atoms, 4 k-points, spin-polarised, light settings): 19 s on 4 vCPUs (Intel Xeon).", "Together these used 3.2 vCPU-hours."]}}